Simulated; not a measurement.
{"formula": "AgGaS2", "space_group": "I-42d", "property": "the electronic permittivity and Born charges in a chosen functional, on the same structure", "method": {"name": "the electrons' response, starting from the crystal as relaxed in r²SCAN", "program": "our DFT code", "settings": {"functional": "hse06"}, "run_in": "HSE06", "as_run": ["Our DFT code calculated the response to a field by perturbation theory in HSE06, on the structure from r²SCAN."], "by_quantity": ["birefringence: HSE06, on the structure from r²SCAN, of the electrons alone, at long wavelengths; in size", "electronic permittivity: HSE06, on the structure from r²SCAN", "refractive index: HSE06, on the structure from r²SCAN, of the electrons alone, at long wavelengths"], "in_general": "Perturbation theory in the chosen functional, with no U, gives the electrons' response to a uniform field, with local fields and exchange and correlation. The structure and magnetic order stay the ground state's, so a difference between functionals is the electrons' alone. Against about 20 crystals' measurements, the mean permittivity in PBEsol was typically 10% high, in r²SCAN 4% high and in HSE06 2% off, more at narrow gaps. Our DFT code, or in a repeat VASP, gives the permittivity and the Born charges, and our own scripts impose the crystal's symmetry and the charges' sum rule, and take square roots for the indices."}, "notes": ["Our DFT code calculated the response to a field by perturbation theory in HSE06, on the structure from r²SCAN."], "values": {"electronic_permittivity_in_HSE06": 5.73, "refractive_index_in_HSE06": 2.394, "birefringence_in_HSE06": 0.055}, "structure": {"cell": {"a": 5.758, "c": 10.384}, "sites": [["Ag", "4a", 0, 0, 0], ["Ga", "4b", 0, 0, 0.5], ["S", "8d", 0.2894, 0.25, 0.125]], "relaxed_in": "r²SCAN", "starting_structure": "a measured one from the Crystallography Open Database"}, "notes_on_the_results": {"notes": ["Electronic permittivity ε∞, with the ions held: 5.82 in the plane of a and b and 5.56 along c, with a mean of 5.73. Well below the gap and above the vibrations, the mean gives a refractive index of 2.394, and the birefringence is 0.055, with the lower index for a field along c.", "Born charges in e, as means over directions: Ag +1.08, Ga +2.79, S −1.93 (principal values −2.74, −1.74 and −1.33)."]}, "run_times": {"this_calculation": ["Our DFT code, HSE06 single point (8 atoms, 3×3×3 k-mesh): 43 s on 16 vCPUs (Intel Xeon).", "Our DFT code, HSE06 DFPT permittivity and Born charges with their ground state (8 atoms, 3×3×3 k-mesh, 4×4×4 k-mesh for the field's response in a reduced basis, 2×2×2 k-mesh for the exact exchange in that response): 20 min on 16 vCPUs (Intel Xeon).", "Together these used 5.5 vCPU-hours."]}}